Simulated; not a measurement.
{"title": "A matched pair for the selective deposition of Ru: Ru(tmm)(CO)₃, with OctSH as the inhibitor, on Cu(111) and on SiOCH", "precursor": "Ru(tmm)(CO)₃ [tricarbonyl(trimethylenemethane)ruthenium]", "inhibitor": "OctSH [1-octanethiol]", "co-reactant": "H₂ [hydrogen]", "series": ["Selective deposition: Ru(tmm)(CO)₃ [tricarbonyl(trimethylenemethane)ruthenium], after each inhibitor, on two surfaces. The first is bare Cu(111), and the second is methylated amorphous SiO₂ (a model of SiOCH), with 2.8 Si–CH₃ and 1.4 OH per nm²"], "method": "Plane-wave PAW DFT, on periodic slabs. Learned potentials quenched any glass and proposed the poses and paths, and r²SCAN+rVV10 refined the lowest, so it gives the structures, bond lengths and charges. The other functionals' energies are single points on those structures, with hybrids only where the slab has a gap. A lower pose or path may exist, and only a few sorts of first reaction were searched. On a layer those were up to three sorts at what is left of the surface, and one attack on the inhibitor.", "known_errors": "Such calculations failed our test of whether they predict a measured selectivity. A kinetic rule, which we fixed beforehand, turned their energies into a call of growth on one surface, on the other, or with no selectivity. It was right for 22 of 50 published cases (44%), where always saying “no selectivity” is right for 25. Of the 25 selective cases it got 6 and had 3 backwards, and it called 9 of the other 25 selective. Where all the functionals agreed it was right for 19 of 38. On 24 further cases it got 11, as does that same guess. This tests the slabs, the energies and that rule together, and says nothing of any one energy's accuracy. The simpler comparisons of rates that are given here weren't tested themselves, and neither they nor the methods' agreement should be read as a forecast of whether or where a film grows. Each surface is one small, ideal patch, which is taken to stay as it is. A rate is that of the most reactive site that was found, however scarce, so a face with few such sites can seem as reactive as one with many. Steps, grain boundaries, dirt, later reactions, the precursor's decomposition in the gas and the growth of nuclei are left out, so a ratio of first steps' rates isn't a film's selectivity. This method's transition states missed our check against measurements: r²SCAN+rVV10 put 18 of 19, mostly of small molecules on silicon and metals, lower against the gas than experiments do, and was off by 0.38 eV on average (76% of their mean size, or 3.7 decades in a rate at 250 °C), and rev-vdW-DF2 by 0.30 eV (59%). A second check judged r²SCAN+rVV10's mean errors by pass marks that we fixed beforehand. Its measurements are mostly of small molecules, and its desorptions mostly of weakly bound ones, near 200 K. The 55 free-energy barriers to desorption from metals were 22% off, mostly too high, which passes, but is no better than guessing one value for all (rev-vdW-DF2 was 30% off, mostly too low, and misses). Without Au and Ag r²SCAN+rVV10's error is 32%, which would miss. The 31 on bare oxides and graphite were 18% off, which passes (rev-vdW-DF2 was 29% off, and misses). The 20 prefactors of desorption were 1.5 decades off, mostly too high, which only just passes, but is no better than guessing one value for all. The 16 free-energy barriers to a first reaction on metals were 26% off, mostly too low, which misses (rev-vdW-DF2 was 26% off, mostly too low, and misses). The 14 free-energy barriers to a layer's decomposition on metals were 51% off, mostly too high, which misses, and is no better than guessing one value for all (rev-vdW-DF2 was 50% off, and misses). The worst was four times too high, in a perfect layer that left its fragments no free site, and 3 more layers gave no value. The 10 chances that a precursor reacts at a collision were 4.2 decades off, too high in 8, which misses, and is no better than guessing one value for all (rev-vdW-DF2 was 4.0 decades off, too high in 8, and misses). About half of those references are our estimates from the dose that saturates a face, whereas the calculation is for its best site. The 12 chances that H₂ or CH₄ reacts at a collision with a metal were 1.6 decades off, too high in 12, which passes (rev-vdW-DF2 was 1.0 decades off, too high in 10, and passes). The 43 full layers' densities were 27% off, which misses. On metals the outcome was right for 42 of 43 molecules that react on heating, and 18 of 27 that leave whole, which misses. Another 5 of its slowest cases hadn't ended. No rate was checked for a precursor of Mo, Ru or Hf, on a native oxide, or for any precursor on a layer. The SiOCH slab may not be in its lowest form. ", "definitions": "Energies are electronic ones, in eV, with no zero-point term. A binding energy, a top and a reaction energy count from the surface and the molecule apart, and are negative where they lie lower. A reaction's top is its highest saddle, or what stands in for one, and its products may lie higher still. Its barrier is that top above the whole molecule's bound state, as it's given. No barrier was searched between that state and the gas or a path's start, so the desorption barrier is taken as the binding's size. A reaction's values are those of the site where its path was followed, and its product may lie lower at another. A table of the fastest reaction's rates takes each method's own fastest at each temperature. But on a layer each reaction's way in from the gas was followed too, and gives the top where it's the harder step. A layer's loss counts from the intact layer, with any co-reactant apart. It's that of one of the better-held molecules, so a weaker one may go sooner, and the last ones later. A method that has no value for it is given r²SCAN+rVV10's in the fates. Those and the uptakes are a freshly dosed layer's, before any co-reactant. A star marks what is bound to the surface, and ·H a molecule or ligand that has taken up a hydrogen.", "rates": {"about": "Rates are by transition-state theory, from each named method's energies on r²SCAN+rVV10's structures, with a value for each temperature. The spread is the range of the methods' logarithms. rev-vdW-DF2 and optB88-vdW are close kin, so their agreement shows little. Gases are ideal, with their translation, rigid rotation, symmetry number and spin. Calculated vibrations are r²SCAN+rVV10's harmonic ones, of the whole molecule and of the surface's light atoms that it engages. A small imaginary one counts as real, and any under 50 cm⁻¹ is raised to that. Estimated vibrations come from a rule of ours, which turns a gas's rigid motions into soft vibrations and is fitted to calculated ones, so their prefactors are only typical ones. On 919 calculated states, most of them outside that fit, it misses the free energy's thermal part by 12% on average (about 13-fold in a rate at 280 °C), and by far more with bulky ligands, so it's shifted to match a like calculated state where there is one. For a bulky precursor that is bonded or reacting on an insulator's layer, that shift instead comes from fits of ours to how tightly its structure is held, made on about 4,000 calculated states. With each face left out in turn, they miss those states' thermal part by 5% on average (about threefold in a rate at 250 °C). They're less sure in the most crowded states, and at a top that is no saddle. On a conductor's layer the same fits are used, and are less sure, since they were made on insulators. They're corrected there by half of their mean miss on the clean face, for that precursor or else for others. Every site is taken to cover 0.2 nm², to match the calculated one, to ignore its neighbours and to trap each molecule that strikes it while it's empty. Desorption follows from that by detailed balance. “At once” marks a constant over kT/h, about 10¹³ s⁻¹, where this theory fails and no spread is given. A reaction's rate is how fast an unreacted site is converted for good, if that were its only reaction. A product can fall back until its by-product leaves, or until a further step uses it up, which is assumed to take a second. Only the time that a site spends unreacted is counted, unless a reaction's note says otherwise, so a rate can exceed that step's. A layer's group that leaves as a molecule counts as lost only once it's in the gas. An H atom that splits off an arriving molecule on a metal is assumed not to return. The rate includes the wait for a molecule, so it can't exceed the collisions, and methods that all reach that limit may still differ on the barrier. Tunnelling, other conformers and a weakly bound molecule's free gliding are left out, so the spread isn't the whole error. These are single steps on an ideal face, and not rates of growth.", "celsius": [150, 250, 350], "pressures_Pa": {"precursor": 10, "inhibitor": 100, "co-reactant": 100}}, "surfaces": {"Cu(111)": {"is": "bare Cu(111)", "work_function_eV": {"r²SCAN+rVV10": 4.93}}, "SiOCH": {"is": "methylated amorphous SiO₂ (a model of SiOCH), with 2.8 Si–CH₃ and 1.4 OH per nm²", "note": "This is one patch of 1.5 nm² of one glass, whose sites differ from each other and from other patches'. It has strained small rings, and hollows about 5 Å deep. Its methyls are all on top, where a real low-k film also has them inside, and often pores.", "slab's_band_edges_from_the_vacuum_eV": {"r²SCAN+rVV10": {"highest_filled": -7.73, "lowest_empty": -1.43}, "HSE06-D3(BJ)": {"highest_filled": -8.57, "lowest_empty": -1.24}}}}, "precursor_on_the_clean_surfaces": {"Cu(111)": {"cell": "0.88 nm², 64 atoms before the gas, 4×4 k-points and 540 eV", "doubts": ["Some of these results are doubtful; see the notes after them."], "whole_molecule": {"held_by": "3 bonds between its C and the face's Cu and 3 bonds between its Ru and the face's Cu", "shortest_distances_Å": {"its C to the face's Cu": 1.97, "its Ru to the face's Cu": 2.8}, "its_most_stretched_bond": "Ru–C, by 7%", "bader_charge_of_the_bound_molecule_e": -0.49, "binding_energy_eV": {"r²SCAN+rVV10": -0.74, "rev-vdW-DF2": -0.19, "optB88-vdW": -0.2, "spread": "0.55 eV (74%)"}, "vibrations": "calculated", "desorption": {"log10_prefactor_per_second_at_250_C": 18.4, "log10_rate_constant_per_second": {"r²SCAN+rVV10": [10.4, 11.9, 12.9], "rev-vdW-DF2": ["at once", "at once", "at once"], "optB88-vdW": ["at once", "at once", "at once"]}}}, "fastest_reaction_by_r²SCAN+rVV10_at_250_C": {"equation": "Ru(tmm)(CO)₃ → Ru(tmm)(CO)₂* + CO*", "doubts": ["Its top is the highest structure on the lowest way through all that DFT's search calculated, and may be no true saddle.", "Some of these results are doubtful; see the notes after them."], "sort": "scission of its Ru–CO bond", "lengths_at_its_top_Å": {"Ru–C, parting": 2.1}, "bader_charge_of_the_gas's_atoms_at_its_end_e": -0.65, "reaction_energy_eV": {"r²SCAN+rVV10": -1.67, "rev-vdW-DF2": -1.08, "optB88-vdW": -1.12, "spread": "0.59 eV (35%)"}, "vibrations": "calculated", "log10_prefactor_per_second_at_250_C": 13.4, "notes_on_the_results": {"doubts": ["An approximate top stands in for its transition state, so its rate is rough. By r²SCAN+rVV10 at 250 °C its product mostly falls back, so its rate rests on the assumed further step, and would be higher if that is quicker, as when its parts move apart on the metal or one of them desorbs."]}}, "other_reactions": [{"equation": "Ru(tmm)(CO)₃ → Ru(CO)₃* + tmm*", "doubts": ["Some of these results are doubtful; see the notes after them."], "r²SCAN+rVV10": {"reaction_energy_eV": -1.66}, "notes_on_the_results": {"doubts": ["At 250 °C its product mostly falls back.", "One of its bonds parts where no saddle was located, so its saddle is that of another stage.", "Its saddle is very loose, or another motion's.", "On its path the molecule comes near its periodic image, so the values include that contact."]}}, {"equation": "Ru(tmm)(CO)₃ → C₇H₅O₃Ru* + H*, by C–H scission", "r²SCAN+rVV10": {"reaction_energy_eV": -0.54}}], "notes_on_the_results": {"doubts": ["The lowest pose, at -1.38 eV in r²SCAN+rVV10, has one of the molecule's own bonds open. It isn't taken as the bound molecule, as a reaction's path opens such a bond on its way. That can be easy, and a molecule that settles in that pose is held more firmly, and may face higher barriers, than is given."]}}, "SiOCH": {"cell": "1.45 nm², 109 atoms before the gas, 1×1 k-points and 540 eV", "whole_molecule": {"held_by": "1 hydrogen bond between its O and the face's H", "shortest_distances_Å": {"its O to the face's H": 2.1}, "bader_charge_of_the_bound_molecule_e": 0.0, "binding_energy_eV": {"r²SCAN+rVV10": -0.62, "rev-vdW-DF2": -0.55, "optB88-vdW": -0.78, "HSE06-D3(BJ)": -0.7, "ωB97M-V": -0.64, "spread": "0.23 eV (37%)"}, "vibrations": "calculated", "desorption": {"log10_prefactor_per_second_at_250_C": 17.4, "log10_rate_constant_per_second": {"r²SCAN+rVV10": [11.4, 12.6, "at once"], "rev-vdW-DF2": [12.3, "at once", "at once"], "optB88-vdW": [9.5, 11.0, 12.0], "HSE06-D3(BJ)": [10.5, 11.8, 12.7], "ωB97M-V": [11.2, 12.4, "at once"], "spread": [2.8, null, null]}}}, "fastest_reaction_by_r²SCAN+rVV10_at_250_C": {"equation": "O–H* + Ru(tmm)(CO)₃ → O–Ru(CO)₃(tmm·H)*", "doubts": ["Some of these results are doubtful; see the notes after them."], "sort": "addition of the face's O–H to its tmm ligand and its Ru", "lengths_at_its_top_Å": {"O–H, parting": 0.99, "H–C, forming": 1.87, "Ru–O, forming": 2.7}, "bader_charge_of_the_gas's_atoms_at_its_end_e": 0.73, "reaction_energy_eV": {"r²SCAN+rVV10": -0.94, "rev-vdW-DF2": -0.77, "optB88-vdW": -1.09, "HSE06-D3(BJ)": -0.95, "ωB97M-V": -1.05, "spread": "0.32 eV (34%)"}, "vibrations": "calculated", "log10_prefactor_per_second_at_250_C": 13.0, "notes_on_the_results": {"doubts": ["By r²SCAN+rVV10 at 250 °C its product mostly falls back, so its rate rests on the assumed further step, and would be higher if that is quicker.", "Its saddle is very loose, or another motion's.", "Its reaction energy is that of a lower form of the product, to which no way was calculated."]}}, "other_reactions": [{"equation": "Ru(tmm)(CO)₃ → Ru(tmm)(CO)₂* + CO", "r²SCAN+rVV10": {"reaction_energy_with_the_by_product_in_the_gas_eV": 1.17}}]}}, "inhibitor_on_the_clean_surfaces": {"Cu(111)": {"cell": "1.48 nm², 108 atoms before the gas, 3×3 k-points and 510 eV", "whole_molecule": {"held_by": "1 bond between its S and the face's Cu", "shortest_distances_Å": {"its S to the face's Cu": 2.34}, "bader_charge_of_the_bound_molecule_e": 0.02, "binding_energy_eV": {"r²SCAN+rVV10": -1.64, "rev-vdW-DF2": -1.28, "optB88-vdW": -1.46, "spread": "0.36 eV (22%)"}, "vibrations": "calculated", "desorption": {"log10_prefactor_per_second_at_250_C": 19.1, "log10_rate_constant_per_second": {"r²SCAN+rVV10": [-0.1, 3.6, 6.1], "rev-vdW-DF2": [4.2, 7.0, 9.0], "optB88-vdW": [2.0, 5.3, 7.5], "spread": [4.3, 3.4, 2.9]}}}, "fastest_reaction_by_r²SCAN+rVV10_at_250_C": {"equation": "OctSH → C₈H₁₇S* + H*, by S–H scission", "doubts": ["Some of these results are doubtful; see the notes after them."], "sort": "scission of its S–H bond", "lengths_at_its_top_Å": {"S–H, parting": 1.71}, "bader_charge_of_the_gas's_atoms_at_its_end_e": -0.72, "reaction_energy_eV": {"r²SCAN+rVV10": -2.4, "rev-vdW-DF2": -1.78, "optB88-vdW": -1.88, "spread": "0.62 eV (26%)"}, "vibrations": "calculated", "log10_prefactor_per_second_at_250_C": 13.4, "notes_on_the_results": {"doubts": ["Its reaction energy is that of a lower form of the product, to which no way was calculated."]}}, "other_reactions": [{"equation": "OctSH → SH* + C₈H₁₇*", "r²SCAN+rVV10": {"reaction_energy_eV": -1.76}, "notes_on_the_results": {"doubts": ["At 250 °C its product mostly falls back."]}}]}, "SiOCH": {"cell": "2.90 nm², 218 atoms before the gas, 1×1 k-points and 540 eV", "whole_molecule": {"held_by": "1 hydrogen bond between its S and the face's H", "shortest_distances_Å": {"its S to the face's H": 2.23}, "bader_charge_of_the_bound_molecule_e": 0.05, "binding_energy_eV": {"r²SCAN+rVV10": -0.89, "rev-vdW-DF2": -0.84, "optB88-vdW": -1.14, "HSE06-D3(BJ)": -1.01, "ωB97M-V": -0.92, "spread": "0.30 eV (34%)"}, "vibrations": "calculated", "desorption": {"log10_prefactor_per_second_at_250_C": 18.7, "log10_rate_constant_per_second": {"r²SCAN+rVV10": [9.5, 11.3, 12.5], "rev-vdW-DF2": [10.1, 11.7, 12.8], "optB88-vdW": [6.5, 8.8, 10.4], "HSE06-D3(BJ)": [8.0, 10.1, 11.5], "ωB97M-V": [9.1, 11.0, 12.2], "spread": [3.6, 2.9, 2.4]}}}, "fastest_reaction_by_r²SCAN+rVV10_at_250_C": {"equation": "OH* + OctSH → C₈H₁₇S* + H₂O", "sort": "condensation of its S–H with the face's O–H group", "lengths_at_its_top_Å": {"S–H, parting": 1.75, "Si–O, parting": 1.8, "H–O, forming": 1.13, "Si–S, forming": 2.4}, "reaction_energy_with_the_by_product_in_the_gas_eV": {"r²SCAN+rVV10": 0.14, "rev-vdW-DF2": 0.12, "optB88-vdW": -0.17, "HSE06-D3(BJ)": -0.08, "ωB97M-V": 0.02, "spread": "0.31 eV (221%)"}, "desorption_barrier_of_the_by_product_eV": {"r²SCAN+rVV10": 0.22, "rev-vdW-DF2": 0.13, "optB88-vdW": 0.17, "HSE06-D3(BJ)": 0.13, "ωB97M-V": 0.15, "spread": "0.09 eV (41%)"}, "vibrations": "calculated", "log10_prefactor_per_second_at_250_C": 11.2}, "other_reactions": [{"equation": "OctSH → C₈H₁₇S* + H*, by S–H scission, opening one of the face's Si–O bonds", "r²SCAN+rVV10": {"reaction_energy_eV": -0.59}, "notes_on_the_results": {"doubts": ["At 250 °C its product mostly falls back."]}}]}}, "inhibitor_layers": {"Cu(111)": {"form": "a layer of C₈H₁₇S from OctSH, held by S–Cu bonds (OctSH → C₈H₁₇S* + ½ H₂)", "molecules_in_the_cell": 9, "molecules_per_nm2": 6.1, "height_Å": 13.0, "bonds_to_the_face": {"S–Cu": {"for_each_molecule": 3.0, "mean_Å": 2.31}}, "share_of_the_face_hidden_from_above": 0.98, "widest_opening_from_above_Å": 0.4, "widest_opening_with_one_missing_Å": 2.4, "energy_of_adding_the_first_eV": {"r²SCAN+rVV10": -2.06, "rev-vdW-DF2": -1.6, "optB88-vdW": -1.74, "spread": "0.46 eV (22%)"}, "loss_by_heat": {"equation": "C₈H₁₇S* → C₈H₁₇* + S*", "doubts": ["Some of these results are doubtful; see the notes after them."], "reaction_energy_eV": {"r²SCAN+rVV10": 1.44, "rev-vdW-DF2": 1.32, "optB88-vdW": 1.26, "spread": "0.18 eV (12%)"}, "vibrations": "calculated and estimated", "log10_rate_of_crossing_its_top_per_molecule_per_second": {"r²SCAN+rVV10": [-5.2, -1.7, 0.6], "rev-vdW-DF2": [-3.6, -0.5, 1.7], "optB88-vdW": [-3.3, -0.2, 1.9], "spread": [1.9, 1.5, 1.3]}, "notes_on_the_results": {"doubts": ["By r²SCAN+rVV10 at 250 °C its product mostly falls back, so its rate of crossing is an upper limit on its decomposing by this path.", "In C₈H₁₇S* → C₈H₁₇* + S* nothing was followed to the gas. Its products lie where the path ended, which may be far above their lowest places. So the molecule may decompose nearly as fast as it crosses that top."]}}, "loss_by_H₂": {"equation": "C₈H₁₇S* + H₂ → OctSH + H*", "note": "In r²SCAN+rVV10 its top is crossed far faster than this, and the rate is set by the escape of what leaves.", "reaction_energy_with_the_by_product_adsorbed_eV": {"r²SCAN+rVV10": 0.74, "rev-vdW-DF2": 0.75, "optB88-vdW": 0.77, "spread": "0.03 eV (4%)"}, "reaction_energy_with_the_by_product_in_the_gas_eV": {"r²SCAN+rVV10": 2.4, "rev-vdW-DF2": 2.11, "optB88-vdW": 2.6, "spread": "0.49 eV (20%)"}, "the_same_with_the_product_settled_to_a_lower_form_which_the_rates_do_not_use_eV": {"r²SCAN+rVV10": 2.12, "rev-vdW-DF2": 1.88, "optB88-vdW": 2.39, "spread": "0.51 eV (24%)"}, "vibrations": "calculated", "notes_on_the_results": {"doubts": ["This is of H₂'s binding. No bound state of the whole molecule was found."]}}}, "SiOCH": {"no_layer": "No layer was built, since by r²SCAN+rVV10 the whole molecule leaves within a second even at 100 °C, and no reaction that was found would leave a lasting product within an hour at 1 kPa and up to 400 °C."}}, "precursor_on_a_full_layer": {"Cu(111)": {"note": "These take the layer as given, though r²SCAN+rVV10 doesn't show it to stay at 350 °C.", "cell": "1.48 nm², with 342 atoms in the slab and its layer, 2×2 k-points and a cutoff of 540 eV", "not_searched": ["The clean face's reaction Ru(tmm)(CO)₃ → C₇H₅O₃Ru* + H*, by C–H scission wasn't searched here."], "whole_molecule": {"held_by": "no bond or hydrogen bond, going by distances", "shortest_distances_Å": {"its O to an inhibitor's H": 2.66}, "height_of_its_Ru_above_the_undisturbed_layer's_highest_heavy_atom_Å": 4.0, "bader_charge_of_the_bound_molecule_e": -0.01, "binding_energy_eV": {"r²SCAN+rVV10": -0.31, "rev-vdW-DF2": -0.28, "optB88-vdW": -0.45, "spread": "0.17 eV (55%)"}, "vibrations": "estimated", "desorption": {"log10_rate_constant_per_second": {"r²SCAN+rVV10": ["at once", "at once", "at once"], "rev-vdW-DF2": ["at once", "at once", "at once"], "optB88-vdW": ["at once", "at once", "at once"]}}}}}, "precursor_on_a_layer_with_one_molecule_missing": {"Cu(111)": {"note": "These take the layer as given, though r²SCAN+rVV10 doesn't show it to stay at 350 °C.", "cell": "1.48 nm², with 316 atoms in the slab and its layer, 2×2 k-points and a cutoff of 540 eV", "not_searched": ["The clean face's reaction Ru(tmm)(CO)₃ → C₇H₅O₃Ru* + H*, by C–H scission wasn't searched here."], "whole_molecule": {"held_by": "no bond or hydrogen bond, going by distances", "shortest_distances_Å": {"its O to an inhibitor's H": 2.64}, "height_of_its_Ru_above_the_undisturbed_layer's_highest_heavy_atom_Å": 1.7, "bader_charge_of_the_bound_molecule_e": -0.01, "binding_energy_eV": {"r²SCAN+rVV10": -0.58, "rev-vdW-DF2": -0.5, "optB88-vdW": -0.79, "spread": "0.29 eV (50%)"}, "vibrations": "estimated", "desorption": {"log10_prefactor_per_second_at_250_C": 17.6, "log10_rate_constant_per_second": {"r²SCAN+rVV10": [11.9, 13.0, "at once"], "rev-vdW-DF2": [12.9, "at once", "at once"], "optB88-vdW": [9.5, 11.1, 12.1], "spread": [3.4, null, null]}}}, "other_reactions": [{"equation": "Ru(tmm)(CO)₃ → Ru(tmm)(CO)₂* + CO*", "doubts": ["Its way in between the inhibitors wasn't followed all the way from the gas, and may have a higher point.", "Some of these results are doubtful; see the notes after them."], "r²SCAN+rVV10": {"reaction_energy_eV": 2.13}, "notes_on_the_results": {"doubts": ["At 250 °C its product mostly falls back.", "Its saddle wasn't followed down to the reactants and the products.", "The search moved inhibitors by up to 1.8 Å across the face, and the energies include that. No barrier to those moves was calculated, so the layer may block more than this shows."]}}]}}, "comparison": {"about": "These are calculated steps on ideal slabs, and no forecast of whether or where a film grows, even where the methods agree. A rule that we built on such steps called 22 of 50 published cases of selective deposition rightly (44%), where always saying “no selectivity” gets 25. What follows comes from the same states as the rates above. The precursor's uptake is how often an empty site gains it for at least a second. Where the bound molecule stays that long, every collision is assumed to count, less any that a calculated saddle before that state turns back. Otherwise it's the collisions times the chance of its likeliest reaction that leaves its central atom there. It has a range where a product can fall back or carry that atom off, or where the whole molecule, if it ignored its neighbours, would fill most sites but leaves within a second, as the further step that uses that state up takes a second or no time. Where r²SCAN+rVV10 has a by-product leave within that second, its calculated exit is the further step, and gives no range. By our own criterion the inhibitor stays where a lone molecule takes the layer's form within 100 s at 100 Pa, and then can't return to the gas within a second. A form that loses an H to a metal, or an acidic one to a bare metallic nitride's N or a metal's adsorbed O (whose hop to the metal is assumed), stays instead unless it's over 0.2 eV uphill in free energy, with that H adsorbed or gone as H₂ at 0.1 Pa, and always where we lack the H's energy. The layer is then taken to be complete, unless heat removes one of its molecules, or takes one over the top of a scission on a metal (other than a β hydrogen's), within a second, which may only thin it, and the precursor then has no rate. Nor has it where a form that wouldn't last crosses such a top, or loses one of two fragments other than H, sooner than it returns to the gas. Otherwise, where no form stays the surface is taken to be clean, though a few molecules may still break there, and where only another form does, whose layer wasn't calculated, the precursor has no rate. A layer is full by our own cut-off on what a further molecule gains, and a missing molecule's site is as it was before the inhibitor came. Further bonds, cross-links and reactions of a molecule's leftover ligands are left out, and only a few sorts of loss were searched. A form that has given off a by-product is assumed not to return, though on a hydroxylated oxide it might, by taking a neighbouring OH's proton.", "the_inhibitor's_fate": {"Cu(111)": {"r²SCAN+rVV10": ["stays", "stays", "may decompose"], "rev-vdW-DF2": ["stays", "stays unless it decomposes", "may decompose"], "optB88-vdW": ["stays", "stays", "may decompose"]}, "SiOCH": {"r²SCAN+rVV10": ["reacts too slowly to stay", "reacts too slowly to stay", "reacts too slowly to stay"], "rev-vdW-DF2": ["reacts too slowly to stay", "reacts too slowly to stay", "reacts too slowly to stay"], "optB88-vdW": ["reacts too slowly to stay", "reacts too slowly to stay", "reacts too slowly to stay"], "HSE06-D3(BJ)": ["reacts too slowly to stay", "reacts too slowly to stay", "reacts too slowly to stay"], "ωB97M-V": ["reacts too slowly to stay", "reacts too slowly to stay", "reacts too slowly to stay"]}}, "log10_of_the_precursor's_uptake_on_Cu(111)_over_that_on_SiOCH": {"without the inhibitor": {"r²SCAN+rVV10": [10.9, "8.8 to 10.2", "5.8 to 11.0"], "rev-vdW-DF2": [6.0, "2.7 to 7.3", "0.8 to 8.3"], "optB88-vdW": ["3.1 to 5.0", "0.7 to 5.3", "-1.4 to 6.6"], "spread": [7.8, 8.1, 7.2]}}, "at_250_C": {"the inhibitor": "By r²SCAN+rVV10, on Cu(111) the inhibitor stays, and on SiOCH it reacts too slowly to stay. On Cu(111) heat breaks up a better-held molecule of the layer in very roughly 10^2 s (C₈H₁₇S* → C₈H₁₇* + S*, +1.4 eV), though its fragments lie so high, where its path ended, that they would nearly always rejoin. What that leaves can differ from the calculated gap.", "without the inhibitor": "By r²SCAN+rVV10, on Cu(111) the precursor is taken up by reacting (Ru(tmm)(CO)₃ → Ru(tmm)(CO)₂* + CO*), at very roughly 10^3 s⁻¹, or at about 10^4 s⁻¹ if the product of another path (Ru(tmm)(CO)₃ → Ru(CO)₃* + tmm*), which can fall back, is used up at once. On Cu(111) the top is approximate, so the rate is rough. On SiOCH the precursor is taken up by reacting (O–H* + Ru(tmm)(CO)₃ → O–Ru(CO)₃(tmm·H)*), at about 10^-6 s⁻¹. On SiOCH that reaction may have an easier way than the one that is given, so the rate may be too low. Its calculated uptake is at least tenfold faster on Cu(111) by r²SCAN+rVV10 and rev-vdW-DF2, but left undecided between the two by optB88-vdW."}}, "run_times": {"about": "Measured hours of all the calculations that this pair draws on, most of which other records share. A card is a GPU.", "programs": ["dft", "dft", "PET-MAD-S 1.6.0", "dft-python", "simple-dftd3 1.7"], "r²SCAN+rVV10": {"core_hours": 3861.4, "card_hours": 0.31}, "rev-vdW-DF2": {"core_hours": 463.3}, "optB88-vdW": {"core_hours": 357.84}, "HSE06-D3(BJ)": {"core_hours": 54.19, "card_hours": 0.05}, "ωB97M-V": {"core_hours": 176.33, "card_hours": 0.1}, "searches, and other runs": {"core_hours": 1354.92, "card_hours": 0.28}}}